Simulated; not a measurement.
{"formula": "Rb2Np3O8(TeO3)2", "space_group": "P-1", "property": "magnetic ordering temperature, exchange couplings and magnons", "method": {"name": "r²SCAN+U (U = 1 eV on Np) fit to collinear orders' energies, with a classical Monte Carlo", "program": "The DFT code and UppASD 6.0.2", "known_error": "Our tests had too few crystals with such spins to give its error."}, "notes": ["The couplings are from the energies of collinear orders, with the relaxed crystal held. 18 runs were made, in cells of up to 42 atoms. The k-meshes have 16 to 36 points.", "The Curie–Weiss temperature is much rougher than an ordering temperature, and can have the wrong sign where couplings compete.", "With the same couplings, quantum spins S would have mean-field and Curie–Weiss temperatures (S + 1)/S times as large as these classical ones.", "With a U the couplings and magnons may still be too strong. Classical spins order too low, which can hide that in the temperature.", "An element's sites are numbered as they come in the structure.", "The remaining notes are on the crystal's structure and ground state.", "The ground state's moments on neptunium are the spins alone, without the orbital moments that spin–orbit coupling brings. The real moments on neptunium, and their order, may be quite different, or they may vanish.", "With spin–orbit coupling a gap in r²SCAN+U is usually too narrow, so it needn't be nearer the real one than the gap without.", "r²SCAN+U can choose the wrong magnetic order, or give one to a crystal that really has none."], "caution": "Some of these results are doubtful; see the notes after them.", "structure": {"cell": {"a": 6.962, "b": 7.126, "c": 8.242, "alpha": 106.13, "beta": 100.44, "gamma": 99.63}, "sites": [["Rb", "2i", 0.291, 0.6155, 0.1725], ["Np", "1a", 0, 0, 0], ["Np", "2i", 0.4017, 0.8259, 0.7694], ["Te", "2i", 0.1502, 0.3155, 0.4747], ["O", "2i", 0.0299, 0.7755, 0.746], ["O", "2i", 0.0404, 0.2064, 0.9152], ["O", "2i", 0.1963, 0.5903, 0.4972], ["O", "2i", 0.3184, 0.9909, 0.0305], ["O", "2i", 0.3652, 0.2634, 0.3773], ["O", "2i", 0.3856, 0.0295, 0.6863], ["O", "2i", 0.404, 0.6124, 0.8448]], "relaxed_in": "r²SCAN+U (U = 1 eV on Np)", "starting_structure": "a guess, made by putting other elements into another crystal's structure, and relaxing or resizing it with learned potentials"}, "values": {"neel_temperature_K": null}, "ground_state": {"method": "r²SCAN+U", "program": "dft", "energy_above_hull_meV_per_atom": 0, "magnetic_order": "antiferromagnetic"}, "notes_on_the_results": {"notes": ["Because of the f moments of Np, none of the figures below is given as a value.", "They are fitted to E = −Σ J e·e over pairs of unit vectors, so a positive J favours parallel spins. There are 7 couplings, out to 6.9 Å, which take in those of longer bonds. Of the couplings, 4 are too small to tell from none, and taken as none. The fit misses the energies by 0.00 meV per spin, where those energies span 2.0 meV per spin. The spins are Np1 1.0 and Np2 1.0 μB, by the orders' net moments. Spin–orbit coupling is left out, and the functional describes the f moments of Np badly, so what follows may be far from the truth.", "The chief couplings in meV, each with the first atom's number of such neighbours and how their spins lie: Np2–Np2 −0.97 (1 at 3.77 Å, opposed); Np1–Np2 +0.12 (2 at 3.84 Å, parallel), −1.01 (2 at 4.07 Å, opposed).", "All of one atom's couplings add up to: Np1 +2.27, Np2 +2.10 meV. In such a sum each counts as positive where it favours this order. In the model, parallel spins lie 2.0 meV per spin above this order, with the structure held.", "In the model this order is stable against every small turn, so no spiral, canting or other order lies lower.", "In a classical Monte Carlo (UppASD) it orders at 0.31 K, against 8.3 K in mean field. Its couplings of over a twentieth of the strongest join the spins only into chains. The Monte Carlo's figure then rests on what little holds the order together, and on the shape of the sample that was simulated, so it isn't given as a value. Whether and where the real crystal orders would also depend on quantum fluctuations and on the anisotropy, which is left out. The Curie–Weiss temperature is −7.1 K for these classical spins.", "Magnons, by UppASD's linear spin-wave theory without anisotropy: their band is 4.7 meV wide, and long waves travel at 1.6 km/s in the fastest direction. The long waves' speed in the slowest direction couldn't be settled.", "The remaining notes are on the crystal's structure and ground state.", "The ground state's band edges weren't searched for again with spin–orbit coupling, so its gap with that may be too wide."]}, "run_times": {"this_property": ["r²SCAN+U single point, 18 runs (spin-polarised): from 31 s (21 atoms, 36 k-points) to 2.3 min (42 atoms, 16 k-points) on 16 vCPUs, summing to 25 min.", "UppASD, classical Heisenberg Monte Carlo temperature scan with the model's ground state and spin waves (6 spins and 10 couplings per cell, supercells of some thousands of spins): 27 s on 16 vCPUs (AMD EPYC).", "Together these used 6.8 vCPU-hours."]}}